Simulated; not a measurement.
{"formula": "Nb3WFe8", "space_group": "P3m1", "property": "magnetic ground state among collinear orders", "method": {"name": "r²SCAN", "program": "dft", "known_error": "On metals of V to Ni other than oxides and halides in our tests, it told rightly whether a magnet has a net moment or is an antiferromagnet in 82 of 96, made strong magnets' net moments 14% too large on average, and gave moments to 13 of 22 that have no magnetic order. Its competing phases and elements may have used any of our builds. Put on one zero, their energies agreed within 0.13 meV per atom in nine of ten, but about one magnetic run in fifty ended in another state."}, "notes": ["The moments are spins alone, and a site's is that within a sphere whose radius is about 0.4 of its atom's shortest bond.", "A label such as Nb1 counts that element's sites, in the structure's order.", "The values with spin–orbit coupling rest on a further run, with no atom moved and the spins started along c. All the others leave it out.", "The polarisation is averaged over about 0.1 eV.", "Moments that are too large can reverse the polarisation's sign, as they do in iron.", "r²SCAN puts the magnetic metals Cr, Fe and Co too low in energy beside many of their compounds, so one that has been made can seem unstable, most of all where that element is among its competing phases.", "In our tests r²SCAN made most magnetic metals' net moments too large, a few by over half. A weak moment can be several times too large, and even a large one may not be real."], "caution": "Some of these results are doubtful; see the notes after them.", "structure": {"cell": {"a": 4.865, "c": 7.917}, "sites": [["Nb", "1a", 0, 0, 0], ["Nb", "1a", 0, 0, 0.3888], ["Nb", "1b", "1/3", "2/3", 0.5142], ["W", "1b", "1/3", "2/3", 0.8894], ["Fe", "1c", "2/3", "1/3", 0.4465], ["Fe", "1c", "2/3", "1/3", 0.947], ["Fe", "3d", 0.4973, 0.5027, 0.1967], ["Fe", "3d", 0.8355, 0.1645, 0.6979]], "relaxed_in": "r²SCAN", "starting_structure": "a calculated one from the Alexandria database"}, "values": {"magnetic_order": "ferromagnetic", "kind_of_order_is_decided_in_this_method": true, "net_moment_μB_per_formula_unit": 18.79, "magnetisation_T": 1.35, "site_moments_μB": {"Nb1": -0.14, "Nb2": -0.41, "Nb3": -0.28, "W": 0.26, "Fe1": 2.59, "Fe2": 2.68, "Fe3": 2.55, "Fe4": 2.59}, "spin_polarisation_at_fermi_level_percent": 36, "with_spin_orbit": {"sizes_of_spin_moments_μB": {"Nb": {"from": 0.14, "to": 0.4}, "W": 0.25, "Fe": {"from": 2.54, "to": 2.68}}, "net_spin_moment_μB_per_formula_unit": 18.71}, "without_it_on_the_same_k_points": {"sizes_of_spin_moments_μB": {"Nb": {"from": 0.14, "to": 0.4}, "W": 0.26, "Fe": {"from": 2.54, "to": 2.68}}, "net_spin_moment_μB_per_formula_unit": 18.75}, "list_of_orders": [{"order": "parallel spins", "energy_meV_per_magnetic_atom": 0}, {"order": "spins opposed in all of the Fe2–Fe4 pairs at 2.43 Å, none of the Fe2–Fe3 pairs at 2.44 Å, none of the Fe1–Fe3 pairs at 2.44 Å and none of the Fe1–Fe4 pairs at 2.45 Å", "energy_meV_per_magnetic_atom": 19.4}, {"order": "spins opposed in none of the Fe2–Fe4 pairs at 2.43 Å, none of the Fe2–Fe3 pairs at 2.44 Å, none of the Fe1–Fe3 pairs at 2.44 Å and all of the Fe1–Fe4 pairs at 2.45 Å", "energy_meV_per_magnetic_atom": 25}]}, "ground_state": {"method": "r²SCAN", "program": "dft", "energy_above_hull_meV_per_atom": 44}, "notes_on_the_results": {"notes": ["By their coarse meshes of k-points, the list's energies can be several meV off.", "The opposed moments on Nb are too small to count in the order's name, and over 0.5 μB they would make it ferrimagnetic.", "This is the lowest state found from 21 collinear starts. The list's distances and energies, per Fe, are from rougher runs with fewer k-points, on the structure relaxed from parallel spins. With the two compared states relaxed and with the full k-points, the best other state lies 15.3 meV per Fe higher. The list leaves out further states, from +25 up."]}}